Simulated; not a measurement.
{"formula": "Ba2InSbSe5", "space_group": "Cmc2_1", "property": "relaxed structure and ground state", "method": {"name": "vdW-DF3-opt2", "program": "VASP 6.6.1", "in_general": "The crystal is relaxed with density functional theory in VASP, a plane-wave PAW code, using vdW-DF3-opt2, a nonlocal van der Waals functional, with spin. DFT starts from a learned potential's guess (PET-MAD or PET-OMat) where that lies near the starting structure, and from the starting structure too where the guess goes far. A few collinear magnetic orders are tried wherever a moment survives, and the relaxation keeps the starting symmetry unless such an order lowers it. All this is at 0 K, for perfectly ordered crystals, without zero-point energy, spin–orbit coupling or a Hubbard U. VASP gives the energies, forces and stresses, and our own optimiser moves the atoms and the cell, with the stress corrected for the finite cutoff."}, "values": {"volume_Å3_per_atom": 29.77, "density_g_per_cm3": 5.62, "formation_energy_eV_per_atom": -1.221, "band_gap_eV": 0.71, "least_direct_gap_eV": 1.09, "magnetic_order": "none"}, "structure": {"cell": {"a": 4.313, "b": 18.992, "c": 13.084}, "sites": [["Ba", "4a", 0, 0.1137, 0], ["Ba", "4a", 0, 0.1296, 0.3775], ["In", "4a", 0, 0.44, 0.2418], ["Sb", "4a", 0, 0.2176, 0.6661], ["Se", "4a", 0, 0.0453, 0.6269], ["Se", "4a", 0, 0.2838, 0.023], ["Se", "4a", 0, 0.3098, 0.3234], ["Se", "4a", 0, 0.3565, 0.6865], ["Se", "4a", 0, 0.4958, 0.9152]], "relaxed_in": "vdW-DF3-opt2", "starting_structure": "a measured one from the Crystallography Open Database", "before_relaxation": {"space_group": "Cmc2_1", "cell": {"a": 4.305, "b": 18.968, "c": 13.034}, "sites": [["Ba", "4a", 0, 0.1133, 0], ["Ba", "4a", 0, 0.128, 0.3789], ["In", "4a", 0, 0.4389, 0.238], ["Sb", "4a", 0, 0.2205, 0.6642], ["Se", "4a", 0, 0.0442, 0.6281], ["Se", "4a", 0, 0.2834, 0.0225], ["Se", "4a", 0, 0.3099, 0.3173], ["Se", "4a", 0, 0.3561, 0.6868], ["Se", "4a", 0, 0.4982, 0.9101]]}}, "measured": ["Measured at 153 K: a = 4.305 Å, b = 18.968 Å and c = 13.034 Å (Hao et al., Journal of Solid State Chemistry, 2012; COD 1562734). The relaxed volume is 0.7% larger. In the measured cell, the relaxed fractional coordinates put every atom within 0.07 Å of its measured place."], "notes_on_the_results": {"notes": ["Relaxed Ba₂InSbSe₅: space group Cmc2_1, 18 atoms in the primitive cell, 29.77 Å³ per atom, 5.62 g/cm³", "Neighbours: Ba1 and Ba2 have 8 Se at 3.24 to 3.64 Å. In has 4 Se (1 at 2.58, 2 at 2.64 and 1 at 2.70 Å) [InSe₄ tetrahedron, angles 95 to 117°]. Sb has 6 Se at 2.65 to 3.31 Å [SbSe₆ octahedron, uneven bonds, angles 84 to 98°]. Se1 has 2 In at 2.64 Å (109° apart), 1 Sb at 3.31 Å and 2 Ba at 3.45 and 3.64 Å. Se2 has 2 Sb at 2.86 Å (98° apart) and 3 Ba (1 at 3.24 and 2 at 3.31 Å). Se3 has 1 In at 2.70 Å, 2 Sb at 3.03 Å and 3 Ba (2 at 3.48 and 1 at 3.49 Å). Se4 has 1 Sb at 2.65 Å and 4 Ba (2 at 3.30 and 2 at 3.31 Å). Se5 has 1 In at 2.58 Å and 4 Ba (2 at 3.25 and 2 at 3.30 Å). The shortest In–Sb distance is 3.82 Å.", "Formation energy: −1.221 eV per atom, from bcc Ba (space group Im-3m), tetragonal In (space group I4/mmm), rhombohedral Sb (space group R-3m) and trigonal Se (space group P3_121).", "Magnetism: no moments survive from a start with parallel spins.", "Band gap (vdW-DF3-opt2): 0.71 eV, indirect, from a point near k = (0.27, 1, 0) to Γ. The least direct gap is 1.09 eV, at Γ. Here k is in the reciprocal axes of the conventional cell."]}, "run_times": {"this_calculation": ["VASP, vdW-DF3-opt2 single point, 2 runs (18 atoms): 76 s (10 k-points, spin-polarised, light settings) and 2.9 min (81 k-points) on 32 vCPUs.", "The learned potential PET-OMat, finite-difference Hessian to precondition DFT's relaxation (18 atoms): 11 s on 4 vCPUs (AMD EPYC).", "VASP, vdW-DF3-opt2 relaxation (18 atoms, 20 k-points, 4 steps): 4.2 min on 32 vCPUs (AMD EPYC).", "VASP, vdW-DF3-opt2 single point with band energies (18 atoms, 81 k-points, bands at 81 k-points): 11 min on 32 vCPUs (AMD EPYC).", "Together these used 11 vCPU-hours."]}}